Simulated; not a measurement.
{"formula": "Ni2RuRh2", "space_group": "P-3m1", "property": "altermagnetism and spin splitting", "method": {"name": "r²SCAN", "program": "dft", "known_error": "Its classing of a given order agreed with a second analysis for all 137 antiferromagnets in our tests, so it is as sure as the calculated order and structure."}, "notes": ["The remaining notes are on the crystal's structure and ground state.", "r²SCAN can give a metal moments that are too large, or that the real one lacks, and can choose the wrong order."], "values": {"is_altermagnet": false, "largest_spin_moment_within_a_sphere_μB": 0.85}, "structure": {"cell": {"a": 2.638, "c": 10.491}, "sites": [["Ni", "2d", "1/3", "2/3", 0.4082], ["Ru", "1a", 0, 0, 0], ["Rh", "2d", "1/3", "2/3", 0.7927]], "relaxed_in": "r²SCAN", "starting_structure": "a calculated one from the Alexandria database"}, "ground_state": {"method": "r²SCAN", "program": "dft", "energy_above_hull_meV_per_atom": 98, "magnetic_order": "antiferromagnetic"}, "notes_on_the_results": {"notes": ["In the calculated order, spins are parallel out to 8.29 Å, and opposed in 1/3 of the Ni–Ni pairs at 8.70 Å and in all at 9.09 Å. The real crystal's pattern can be another.", "It isn't an altermagnet, since a translation takes one spin's atoms to the other's, which makes the two spins' bands the same at every k-point. None of the orders that were searched is one."]}}